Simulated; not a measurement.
{"formula": "Mg3IrZn2", "space_group": "P2/m", "property": "electric field gradients and quadrupole couplings", "method": {"name": "r²SCAN", "program": "dft", "known_error": "These runs use's own PAW data, which differ from the ground state's."}, "notes": ["The gradients are for atoms at rest. Vzz is the tensor's principal value of largest size. A coupling is the size of eQVzz/h, for the isotope's tabulated quadrupole moment Q (Stone, IAEA, INDC(NDS)-0833, 2021). A site's number counts its element's sites in the structure's order.", "Spin–orbit coupling is left out, which can move the gradients at and beside Ir. In our tests it moved some heavy elements' by next to nothing, and Bi's in Bi₂Se₃ by over half."], "caution": "Some of these results are doubtful; see the notes after them.", "values": {"sites": {"Mg1": {"Vzz_1e21_V_per_m2": 2.06, "asymmetry": 0.85, "isotope": "25Mg", "quadrupole_coupling_size_MHz": 9.9, "highest_NQR_line_MHz": 2.68}, "Mg2": {"Vzz_1e21_V_per_m2": -0.96, "asymmetry": 0.82, "isotope": "25Mg", "quadrupole_coupling_size_MHz": 4.6, "highest_NQR_line_MHz": 1.25}, "Ir": {"Vzz_1e21_V_per_m2": -9.23, "asymmetry": 0.67, "Vzz_axis": "along b", "isotope": "191Ir", "quadrupole_coupling_size_MHz": 182, "highest_NQR_line_MHz": 97.7}, "Zn": {"Vzz_1e21_V_per_m2": 1.3, "asymmetry": 0.43, "isotope": "67Zn", "quadrupole_coupling_size_MHz": 3.83, "highest_NQR_line_MHz": 1.11}}}, "structure": {"cell": {"a": 4.441, "b": 3.216, "c": 7.109, "beta": 108.07}, "sites": [["Mg", "1a", 0, 0, 0], ["Mg", "2m", 0.3364, 0, 0.6781], ["Ir", "1e", 0.5, 0.5, 0], ["Zn", "2n", 0.1651, 0.5, 0.3222]], "relaxed_in": "r²SCAN", "starting_structure": "a calculated one from the Alexandria database"}, "ground_state": {"method": "r²SCAN", "program": "dft", "energy_above_hull_meV_per_atom": 112, "magnetic_order": "none"}, "notes_on_the_results": {"notes": ["By Löwdin's projections in the DFT code, Ir's d orbitals hold 8.71 electrons, and dxy + dx²−y² − (dxz + dyz)/2 − dz² is +0.10, with z along the axis of Vzz. These counts move charge from anions to cations, so they compare only between sites with like neighbours, and to about 0.03 electron. A positive imbalance makes Vzz more positive, but uneven p orbitals, which aren't counted, often outweigh it.", "The gradient at Ir is less sure than the known error says.", "At Mg1, Mg2 and Zn, a coarser mesh of k-points may change the gradient by up to a quarter, or by 0.04 × 10²¹ V/m² where it is small.", "Where the asymmetry is near 1, Vzz's sign and axis say little.", "The remaining notes are on the crystal's structure and ground state.", "The crystal's structure is within 0.1 Å of space group Cmmm."]}, "run_times": {"this_property": ["r²SCAN single point with electric field gradients (6 atoms, 4,104 k-points): 69 s on 4 vCPUs (Intel Xeon).", "r²SCAN single point with electric field gradients on a coarser k-mesh as a check (6 atoms, 1,950 k-points): 36 s on 4 vCPUs (Intel Xeon).", "r²SCAN single point (6 atoms, 968 k-points): 57 s on 4 vCPUs (Intel Xeon).", "Together these used 11 vCPU-minutes."]}}